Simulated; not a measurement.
{"material": "P4/mcc TaTe₄(100) on P6/mmm YSi₂(11-20)", "family": "joints between two conductors", "design": {"substrate": "YSi2 P6/mmm", "film": "TaTe4", "fit": 1}, "method": "One abrupt interface between two stoichiometric slabs in vacuum, at 0 K, with the film strained to the substrate. Indices are on the axes of each space group's standard setting. Each crystal was relaxed beforehand in r²SCAN+rVV10 in VASP. The learned potential PET-MAD ranked its faces and endings, and with D3 chose the arrangement, and but for magnetic metals and some other magnets set the film's thinning and inner displacements and each slab's far face, which DFT holds as they are. r²SCAN+rVV10 in our DFT code (PAW, 480 eV, dipole correction) relaxed up to 6 Å on each side of the interface, and the same atoms of each slab alone, for up to three pairs of endings. The values are those of the pair with the highest work of separation less the cost of its two cuts, which is the potential's less what the bare slabs gain in DFT.", "check_against_measurements": {"summary": "The works were compared with published values for 30 pairs. The 6 pairs of solid elements, whose values rest on estimated surface energies, were 0.27 J/m² off (root mean square), but the 24 of a metal on a carbide, nitride or boride, mostly measured as liquid drops and then raised by 28% (the median by which the solid metals' calculated surface energies exceed their liquids' measured surface tensions), were 1.3 J/m² too high on average, and their differences hardly beat predicting none (1.15 against 1.26 J/m²). The work functions of 41 faces, nearly all of elements, were 0.31 eV off, and 0.11 eV too low on average. Works between other compounds, and the distance, are unchecked. About a fifth of the library was added after this comparison: most of its magnets, ordered alloys and semimetals, every crystal of over 24 atoms, and those with Pr, Nd or a noble gas.", "properties": {"work of separation": {"bar": "missed, with an error in a change of 1.18 J/m², against a bar of 0.45 and 1.44 for predicting no change", "least_change_taken_as_resolved": "1.45 J/m²"}, "contact potential": {"bar": "missed, with an error in a change of 0.41 eV, against a bar of 0.30 and 0.82 for predicting no change", "least_change_taken_as_resolved": "0.45 eV"}}}, "warnings": ["Nothing tests how far the two crystals would react in time, or whether this interface could be grown. Other faces, endings or oxygen contents can give very different values."], "substrate": {"formula": "YSi2", "space_group": "P6/mmm", "lattice_lengths_A": [4.067, 4.067, 3.975], "face": "(11-20)", "cells_in_the_ending": 1, "outer_planes_before_relaxing": "YSi₂, YSi₂ at 2.0 Å", "on_the_relaxed_bare_face": "each element's outermost atom lies at a depth of 0.0 Å for Si and 0.2 Å for Y", "bare_work_function_eV": 3.78}, "film": {"formula": "TaTe4", "space_group": "P4/mcc", "lattice_lengths_A": [6.552, 6.552, 6.866], "face": "(100)", "cells_in_the_ending": 1, "outer_planes_before_relaxing": "Te₂, Te₂ at 1.2 Å, Ta₂ at 2.1 Å", "on_the_relaxed_bare_face": "each element's outermost atom lies at a depth of 0.0 Å for Te and 2.2 Å for Ta", "note": "The lattice lengths are the unstrained crystal's, and the bare levels the strained film's.", "bare_work_function_eV": 4.8}, "fit": "3 cells of TaTe₄(100) on 5 of YSi₂(11-20), with [001] along [1-100], in 140.0 Å² and 150 atoms; the film is strained by +2.6% and +1.1% in the plane and −0.4% along its normal", "values": {"work_of_separation_J_per_m2": 0.66, "shortest_distance_across_A": 2.96, "contact_potential_eV": 1.02}, "standard_errors": {}, "definitions": {"work_of_separation_J_per_m2": "The energy to part the interface into two relaxed slabs, with the film still strained.", "shortest_distance_across_A": "The shortest distance between an atom of the substrate and one of the film.", "contact_potential_eV": "The film's work function less the substrate's, on the bare faces that join."}, "search": ["the learned potential PET-MAD, with D3's dispersion, relaxed 32 placings, and has a work of separation of 0.72 J/m² for this one", "YSi₂ ends, before relaxing and in one cell of its face, in YSi₂, YSi₂ at 2.0 Å", "TaTe₄ ends, before relaxing and in one cell of its face, in Te₂, Te₂ at 1.2 Å, Ta₂ at 2.1 Å"], "other_endings": [], "bonding": "shortest distance across 2.96 Å (Te–Si, the film's atom first); contacts within 1.17 times their covalent radii and 0.7 Å of both atoms' shortest: Te–Y 3.6 per nm² at 2.99–3.83 Å", "structure": {"cell_A": [[0.0, 7.044, 0.0], [-19.877, 0.0, 0.0], [0.0, 0.0, 38.4]], "symbols": "Y Si Si Y Si Si Y Si Si Y Si Si Y Si Si Y Si Si Y Si Si Y Si Si Y Si Si Y Si Si Y Si Si Y Si Si Y Si Si Y Si Si Y Si Si Y Si Si Y Si Si Y Si Si Y Si Si Y Si Si Y Si Si Y Si Si Y Si Si Y Si Si Y Si Si Y Si Si Y Si Si Y Si Si Y Si Si Y Si Si Te Te Te Te Ta Ta Te Te Te Te Te Te Te Te Ta Ta Te Te Te Te Te Te Te Te Ta Ta Te Te Te Te Te Te Te Te Ta Ta Te Te Te Te Te Te Te Te Ta Ta Te Te Te Te Te Te Te Te Ta Ta Te Te Te Te", "substrate_atoms": 90, "positions_from_the_learned_potential_A": [[-15.91, 3.53, 7.76], [-13.91, 1.23, 7.49], [-13.92, 5.83, 7.49], [-15.9, 0.01, 9.55], [-13.92, 4.73, 9.58], [-13.92, 2.32, 9.57], [-15.9, 3.53, 11.6], [-13.92, 1.17, 11.59], [-13.91, 5.88, 11.59], [-15.91, 0.0, 13.59], [-13.92, 4.7, 13.61], [-13.91, 2.35, 13.61], [-15.93, 3.52, 15.62], [-13.98, 1.2, 15.65], [-13.97, 5.85, 15.65], [-15.97, 7.04, 17.72], [-13.95, 4.74, 17.72], [-13.95, 2.31, 17.72], [-11.93, 3.53, 7.76], [-9.94, 1.23, 7.49], [-9.94, 5.83, 7.49], [-11.93, 0.01, 9.55], [-9.94, 4.73, 9.58], [-9.94, 2.32, 9.57], [-11.93, 3.53, 11.6], [-9.94, 1.17, 11.59], [-9.94, 5.88, 11.59], [-11.93, 0.0, 13.6], [-9.94, 4.69, 13.6], [-9.93, 2.36, 13.59], [-11.93, 3.52, 15.67], [-9.87, 1.19, 15.6], [-9.87, 5.86, 15.61], [-11.91, 0.0, 17.39], [-9.94, 4.75, 17.68], [-9.95, 2.3, 17.68], [-7.96, 3.53, 7.76], [-5.96, 1.23, 7.49], [-5.97, 5.83, 7.49], [-7.95, 0.01, 9.55], [-5.97, 4.73, 9.58], [-5.97, 2.32, 9.57], [-7.95, 3.53, 11.6], [-5.96, 1.17, 11.59], [-5.96, 5.88, 11.59], [-7.94, 0.0, 13.57], [-5.97, 4.7, 13.61], [-5.96, 2.35, 13.6], [-7.94, 3.53, 15.65], [-5.97, 1.19, 15.64], [-5.97, 5.86, 15.65], [-7.92, 0.0, 17.71], [-5.89, 4.71, 17.71], [-5.9, 2.33, 17.7], [-3.98, 3.53, 7.76], [-1.99, 1.23, 7.49], [-1.99, 5.83, 7.49], [-3.98, 0.01, 9.55], [-1.99, 4.73, 9.58], [-1.99, 2.32, 9.57], [-3.98, 3.53, 11.6], [-1.99, 1.17, 11.59], [-1.98, 5.88, 11.59], [-3.99, 0.0, 13.6], [-1.98, 4.69, 13.6], [-1.98, 2.36, 13.59], [-3.97, 3.53, 15.6], [-2.0, 1.21, 15.62], [-1.99, 5.84, 15.62], [-3.95, 7.04, 17.56], [-1.98, 4.74, 17.7], [-1.98, 2.31, 17.7], [-0.0, 3.53, 7.76], [-17.89, 1.23, 7.49], [-17.89, 5.83, 7.49], [-0.0, 0.01, 9.55], [-17.89, 4.73, 9.58], [-17.89, 2.32, 9.57], [-0.0, 3.53, 11.6], [-17.89, 1.17, 11.59], [-17.89, 5.88, 11.59], [-19.87, 0.0, 13.59], [-17.9, 4.69, 13.6], [-17.89, 2.35, 13.59], [-19.87, 3.52, 15.66], [-17.86, 1.19, 15.62], [-17.86, 5.86, 15.62], [-0.0, 0.0, 17.46], [-17.9, 4.72, 17.7], [-17.91, 2.33, 17.7], [-17.56, 7.04, 30.91], [-12.17, 3.51, 30.91], [-13.64, 7.04, 29.81], [-16.1, 3.51, 29.81], [-11.56, 5.28, 28.72], [-11.56, 1.76, 28.72], [-16.03, 7.04, 27.87], [-13.7, 3.52, 27.86], [-12.58, 7.04, 26.64], [-17.16, 3.51, 26.64], [-17.34, 7.03, 24.43], [-12.45, 3.51, 24.48], [-13.73, 7.03, 23.39], [-16.02, 3.52, 23.31], [-11.52, 5.42, 22.45], [-11.52, 1.61, 22.46], [-15.97, 7.03, 21.4], [-13.57, 3.51, 21.4], [-12.34, 7.04, 20.31], [-17.18, 3.51, 20.24], [-4.31, 7.04, 30.91], [-18.8, 3.51, 30.91], [-0.39, 7.04, 29.81], [-2.85, 3.51, 29.81], [-18.18, 5.28, 28.72], [-18.18, 1.76, 28.72], [-2.78, 7.04, 27.87], [-0.45, 3.52, 27.86], [-19.2, 7.04, 26.64], [-3.91, 3.51, 26.64], [-4.0, 7.04, 24.46], [-19.19, 3.51, 24.52], [-0.45, 7.03, 23.2], [-2.77, 3.52, 23.2], [-18.19, 5.12, 22.37], [-18.19, 1.9, 22.37], [-2.8, 7.04, 21.34], [-0.44, 3.51, 21.3], [-18.76, 7.04, 20.25], [-4.27, 3.52, 20.17], [-10.94, 7.04, 30.91], [-5.55, 3.51, 30.91], [-7.02, 7.04, 29.81], [-9.47, 3.51, 29.81], [-4.93, 5.28, 28.72], [-4.93, 1.76, 28.72], [-9.41, 7.04, 27.87], [-7.08, 3.52, 27.86], [-5.95, 7.04, 26.64], [-10.54, 3.51, 26.64], [-10.53, 7.03, 24.58], [-5.84, 3.52, 24.45], [-7.09, 7.04, 23.24], [-9.39, 3.52, 23.31], [-4.95, 5.29, 22.34], [-4.95, 1.75, 22.34], [-9.38, 7.03, 21.33], [-7.1, 3.52, 21.38], [-5.75, 7.04, 20.12], [-10.92, 3.51, 20.33]], "relaxed_positions_A": [[-15.91, 3.53, 7.76], [-13.91, 1.23, 7.49], [-13.92, 5.83, 7.49], [-15.9, 0.01, 9.55], [-13.92, 4.73, 9.58], [-13.92, 2.32, 9.57], [-15.9, 3.53, 11.6], [-13.92, 1.17, 11.59], [-13.91, 5.88, 11.59], [-15.91, 0.0, 13.57], [-13.92, 4.69, 13.6], [-13.92, 2.36, 13.6], [-15.93, 3.52, 15.63], [-13.95, 1.19, 15.64], [-13.95, 5.86, 15.64], [-15.95, 7.05, 17.64], [-13.93, 4.73, 17.7], [-13.93, 2.32, 17.7], [-11.93, 3.53, 7.76], [-9.94, 1.23, 7.49], [-9.94, 5.83, 7.49], [-11.93, 0.01, 9.55], [-9.94, 4.73, 9.58], [-9.94, 2.32, 9.57], [-11.93, 3.53, 11.6], [-9.94, 1.17, 11.59], [-9.94, 5.88, 11.59], [-11.93, 0.0, 13.58], [-9.93, 4.69, 13.59], [-9.93, 2.36, 13.59], [-11.92, 3.52, 15.63], [-9.9, 1.19, 15.61], [-9.9, 5.86, 15.61], [-11.9, 0.0, 17.44], [-9.92, 4.74, 17.67], [-9.92, 2.31, 17.67], [-7.96, 3.53, 7.76], [-5.96, 1.23, 7.49], [-5.97, 5.83, 7.49], [-7.95, 0.01, 9.55], [-5.97, 4.73, 9.58], [-5.97, 2.32, 9.57], [-7.95, 3.53, 11.6], [-5.96, 1.17, 11.59], [-5.96, 5.88, 11.59], [-7.94, 0.0, 13.55], [-5.96, 4.69, 13.59], [-5.96, 2.35, 13.59], [-7.94, 3.52, 15.62], [-5.97, 1.18, 15.64], [-5.97, 5.87, 15.63], [-7.93, 0.0, 17.63], [-5.94, 4.7, 17.68], [-5.94, 2.35, 17.68], [-3.98, 3.53, 7.76], [-1.99, 1.23, 7.49], [-1.99, 5.83, 7.49], [-3.98, 0.01, 9.55], [-1.99, 4.73, 9.58], [-1.99, 2.32, 9.57], [-3.98, 3.53, 11.6], [-1.99, 1.17, 11.59], [-1.98, 5.88, 11.59], [-3.99, 0.0, 13.58], [-1.99, 4.69, 13.59], [-1.98, 2.36, 13.59], [-3.98, 3.52, 15.59], [-2.0, 1.19, 15.62], [-2.0, 5.86, 15.62], [-3.97, 7.05, 17.57], [-1.99, 4.73, 17.68], [-1.99, 2.32, 17.68], [-0.0, 3.53, 7.76], [-17.89, 1.23, 7.49], [-17.89, 5.83, 7.49], [-0.0, 0.01, 9.55], [-17.89, 4.73, 9.58], [-17.89, 2.32, 9.57], [-0.0, 3.53, 11.6], [-17.89, 1.17, 11.59], [-17.89, 5.88, 11.59], [-19.86, 0.0, 13.57], [-17.89, 4.69, 13.59], [-17.89, 2.35, 13.59], [-19.87, 3.52, 15.63], [-17.88, 1.19, 15.62], [-17.88, 5.86, 15.61], [0.0, 0.0, 17.46], [-17.92, 4.72, 17.7], [-17.92, 2.34, 17.71], [-17.57, 7.04, 31.03], [-12.18, 3.52, 31.03], [-13.65, 7.04, 29.93], [-16.11, 3.52, 29.93], [-11.57, 5.28, 28.85], [-11.57, 1.76, 28.85], [-16.04, 7.04, 27.99], [-13.71, 3.52, 27.99], [-12.59, 7.04, 26.76], [-17.17, 3.52, 26.77], [-17.3, 7.04, 24.52], [-12.5, 3.52, 24.59], [-13.72, 7.04, 23.45], [-16.04, 3.52, 23.41], [-11.54, 5.31, 22.53], [-11.54, 1.73, 22.53], [-15.97, 7.04, 21.46], [-13.64, 3.52, 21.51], [-12.33, 7.04, 20.4], [-17.19, 3.51, 20.33], [-4.32, 7.04, 31.03], [-18.81, 3.52, 31.03], [-0.4, 7.04, 29.93], [-2.86, 3.52, 29.93], [-18.19, 5.28, 28.85], [-18.19, 1.76, 28.85], [-2.79, 7.04, 27.99], [-0.46, 3.52, 27.99], [-19.21, 7.04, 26.76], [-3.92, 3.52, 26.77], [-4.01, 7.04, 24.52], [-19.14, 3.52, 24.54], [-0.45, 7.04, 23.31], [-2.81, 3.52, 23.27], [-18.17, 5.23, 22.43], [-18.17, 1.8, 22.43], [-2.8, 7.04, 21.42], [-0.4, 3.52, 21.42], [-18.8, 7.04, 20.29], [-4.25, 3.51, 20.27], [-10.95, 7.04, 31.03], [-5.56, 3.52, 31.03], [-7.02, 7.04, 29.93], [-9.48, 3.52, 29.93], [-4.94, 5.28, 28.85], [-4.94, 1.76, 28.85], [-9.42, 7.04, 27.99], [-7.09, 3.52, 27.99], [-5.96, 7.04, 26.76], [-10.54, 3.52, 26.77], [-10.58, 7.04, 24.62], [-5.84, 3.52, 24.51], [-7.09, 7.04, 23.34], [-9.39, 3.52, 23.41], [-4.97, 5.3, 22.39], [-4.97, 1.73, 22.39], [-9.41, 7.04, 21.48], [-7.09, 3.52, 21.45], [-5.73, 7.04, 20.18], [-10.88, 3.52, 20.4]], "largest_force_eV_per_A": 0.069}, "run_times": ["structure search with the learned potential PET-MAD and D3 (150 atoms): 125 s on 16 vCPUs (AMD EPYC).", "r²SCAN+rVV10 relaxation of a slab in our DFT code, 3 runs (60 to 150 atoms): 53 to 761 s each on 16 vCPUs (AMD EPYC, Intel Xeon).", "r²SCAN+rVV10 single point of a slab in our DFT code, 3 runs (60 to 150 atoms): 95 to 629 s each on 16 vCPUs (Intel Xeon)."]}